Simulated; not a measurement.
{"formula": "ZnInGaO4", "space_group": "R3m", "property": "a dopant's or impurity's charge states, levels and formation energy", "of": {"defect": "Re on Zn's site"}, "series": ["Guests on Zn's site in ZnInGaO4 (R3m)", "Re on Zn's site in different crystals"], "results": {"r²SCAN": {"method": {"name": "r²SCAN supercell at one k-point, searched from several starting structures in PBEsol, corrected for its size, and set against HSE06's band edges, with the energies of the states that are stable or nearly so from a larger supercell of 175 atoms", "program": "VASP 6.6.1 for the supercells and the alignment of the band edges, and our DFT code for the host's permittivities, gap in HSE06 and competing phases, with our own scripts for the search, the relaxations and the size correction", "known_error": "As it's run here, against 33 measured levels of 4d and 5d metals on a site (21 in Si or Ge), this method was 0.18 eV off on average, or 14% of the gap (35% at worst), and mostly too high, where guessing mid-gap is 26% off. Any that it didn't find in the gap (5) count as at its edge. That passed our mark. The tests of the method as it's run here weren't blind: the calculation, and our rules for which values count, were refined after results on those cases had been seen, though nothing was fitted to them. Formation energies were checked only for 8 interstitial 3d metals in Si, and were 0.43 eV (16%) from measured ones on average, and mostly too low.", "formation_energies": "They are VASP's, all lowered by 0.51 eV, which is our DFT code's difference from it on single points at a charge of +3, each with its own elements. That is because VASP's PAW files here are lighter. At a charge of +5 the shifted energy still lies about 0.41 eV above our DFT code's. The codes' difference can change with the guest's valence and bonds, so at another charge most of that shift may not apply."}, "values": {"host_band_gap_in_HSE06_eV": 3.03, "stable_charges": [4, 3, 2, 1], "further_charges_may_be_stable": true, "transition_levels": [{"charges": "+4/+3", "above_valence_band_eV": 1.04, "below_conduction_band_eV": 1.98}, {"charges": "+3/+2", "above_valence_band_eV": 2.58, "below_conduction_band_eV": 0.45}, {"charges": "+2/+1", "above_valence_band_eV": null, "below_conduction_band_eV": null}], "formation_energy_with_fermi_level_at_valence_band_top_eV": {"+4": -6.64, "+3": -5.6, "+2": -3.02, "+1": null}, "formation_energy_with_fermi_level_in_mid_gap_eV": -1.06, "growth_for_these_energies": {"favours_the_defect": "most", "chemical_potentials_from_elements_at_0_K_eV": {"Re": 0.0, "Zn": -0.82}, "in_equilibrium_with": ["the phases into which the crystal would decompose, in its place", "elemental Re", "solid ZnO from the Materials Project", "solid ReO₂ from the Materials Project"]}, "unpaired_electrons": {"+4": 1, "+3": 2, "+2": 1}, "capture_of_a_carrier": {"charge_before": 4, "captures": "electron", "zero_phonon_line_eV": 1.98, "relaxation_energy_eV": 0.91, "mean_phonon_energy_meV": 82, "huang_rhys_factor": 11.1, "classical_barrier_to_nonradiative_capture_eV": 0.32, "emission_peak_if_radiative_eV": 1.08, "emission_width_at_300_K_eV": 0.67}}, "bader_charges": {"method": "Bader's partition of r²SCAN's density in our DFT code, on VASP's structures and spins, in units of e. They are usually much smaller than formal charges.", "by_the_cell's_charge": {"+5": {"guest": 2.99, "atom_that_it_replaces": 1.32, "nearest_neighbours": [{"element": "O", "count": 4, "mean_charge": -0.98, "in_the_perfect_crystal": -1.31}]}, "+4": {"guest": 2.75, "atom_that_it_replaces": 1.32, "nearest_neighbours": [{"element": "O", "count": 4, "mean_charge": -1.07, "in_the_perfect_crystal": -1.31}]}, "+3": {"guest": 2.47, "atom_that_it_replaces": 1.32, "nearest_neighbours": [{"element": "O", "count": 5, "mean_charge": -1.18, "in_the_perfect_crystal": -1.31}]}, "+2": {"guest": 2.11, "atom_that_it_replaces": 1.32, "nearest_neighbours": [{"element": "O", "count": 5, "mean_charge": -1.22, "in_the_perfect_crystal": -1.31}]}}}, "second_code": {"method": "Our DFT code repeated the stable states in r²SCAN as single points on VASP's structures and spins, with its own PAW files and its own energies of the elements. It then searched each for a lower electronic state, with the spin free and the atoms held. The structures, the band edges, any change in a larger supercell and any hydrogen-like estimate are taken from the first calculation, so those aren't checked.", "levels_above_valence_band": {"(+4/+3)": {"VASP_eV": 1.04, "dft_eV": 1.26, "difference_as_percent_of_the_gap": 7.3}, "(+3/+2)": {"VASP_eV": 2.58, "dft_eV": 2.76, "difference_as_percent_of_the_gap": 5.9}}, "formation_energy_from_the_elements_in_mid_gap": {"dft_eV": -0.24, "difference_as_percent": -191.7}, "search_by_charge": {"+5": "It found no state more than 0.05 eV lower.", "+4": "It found no state more than 0.05 eV lower.", "+3": "It found no state more than 0.05 eV lower.", "+2": "It found no state more than 0.05 eV lower."}}}, "HSE06": {"method": {"name": "HSE06 supercell at one k-point, with the atoms relaxed from where r²SCAN left them after a search in PBEsol, and corrected for its size, with r²SCAN's changes of energy in a larger supercell of 175 atoms", "program": "Our DFT code, after the semilocal runs in VASP 6.6.1, with our own scripts for the search, the relaxations and the size correction", "known_error": "As it's run here, against 33 measured levels of 4d and 5d metals on a site (21 in Si or Ge), this method was 0.12 eV off on average, or 10% of the gap (32% at worst), and mostly too high, where guessing mid-gap is 26% off. Any that it didn't find in the gap (6) count as at its edge. That passed our mark. The tests of the method as it's run here weren't blind: the calculation, and our rules for which values count, were refined after results on those cases had been seen, though nothing was fitted to them."}, "values": {"host_band_gap_eV": 3.06, "stable_charges": null, "transition_levels": [{"charges": "+5/+4", "above_valence_band_eV": null, "below_conduction_band_eV": null}, {"charges": "+4/+3", "above_valence_band_eV": 1.11, "below_conduction_band_eV": 1.95}, {"charges": "+3/+2", "above_valence_band_eV": 2.65, "below_conduction_band_eV": 0.41}, {"charges": "+2/+1", "above_valence_band_eV": null, "below_conduction_band_eV": null}, {"charges": "+1/0", "above_valence_band_eV": null, "below_conduction_band_eV": null}], "capture_of_a_carrier": {"charge_before": 4, "captures": "electron", "zero_phonon_line_eV": 1.95, "relaxation_energy_eV": 0.94, "mean_phonon_energy_meV": 84, "huang_rhys_factor": 11.3, "classical_barrier_to_nonradiative_capture_eV": 0.27, "emission_peak_if_radiative_eV": 1.01, "emission_width_at_300_K_eV": 0.69}}}, "DD-RSH-CAM": {"method": {"name": "DD-RSH-CAM supercell at one k-point, with the atoms relaxed from where r²SCAN left them after a search in PBEsol, and corrected for its size, with r²SCAN's changes of energy in a larger supercell of 175 atoms", "program": "Our DFT code, after the semilocal runs in VASP 6.6.1, with our own scripts for the search, the relaxations and the size correction", "known_error": "As it's run here, against 31 measured levels of 4d and 5d metals on a site (21 in Si or Ge), this method was 0.17 eV off on average, or 13% of the gap (32% at worst), and mostly too high, where guessing mid-gap is 25% off. Any that it didn't find in the gap (6) count as at its edge. That passed our mark. It gave no value for 2 more. The tests of the method as it's run here weren't blind: the calculation, and our rules for which values count, were refined after results on those cases had been seen, though nothing was fitted to them."}, "values": {"host_band_gap_eV": 4.49, "stable_charges": null, "transition_levels": [{"charges": "+5/+4", "above_valence_band_eV": null, "below_conduction_band_eV": null}, {"charges": "+4/+3", "above_valence_band_eV": 1.84, "below_conduction_band_eV": 2.65}, {"charges": "+3/+2", "above_valence_band_eV": 3.67, "below_conduction_band_eV": 0.81}, {"charges": "+2/+1", "above_valence_band_eV": null, "below_conduction_band_eV": null}, {"charges": "+1/0", "above_valence_band_eV": null, "below_conduction_band_eV": null}], "capture_of_a_carrier": {"charge_before": 4, "captures": "electron", "zero_phonon_line_eV": 2.65, "relaxation_energy_eV": 1.01, "mean_phonon_energy_meV": 90, "huang_rhys_factor": null, "classical_barrier_to_nonradiative_capture_eV": 0.66, "emission_peak_if_radiative_eV": 1.64, "emission_width_at_300_K_eV": 0.73}}}}, "formation_energy_from_the_elements_in_mid_gap": {"about": "The guest comes from its element at 0 K, and any atom that it replaces returns to its own, so no compound limits their chemical potentials. The Fermi level is in the middle of HSE06's gap, and each method has its own lowest charge there. The elements have r²SCAN's structures and magnetic orders in each method, but for weak moments and moves worth under 0.05 eV, and any change that r²SCAN found in a larger supercell is added in each. Unless it's noted otherwise, the r²SCAN and rev-vdW-DF2 values are VASP's, shifted by our DFT code's difference from it on single points in r²SCAN. The HSE06 value comes from the same code and supercells as its levels, with no dispersion forces. The rev-vdW-DF2 value comes from single points in VASP on r²SCAN's structures and spins, at each charge within 0.5 eV of the lowest in r²SCAN. HSE06's and rev-vdW-DF2's formation energies haven't been checked against measurements. The shift of VASP's values is 0.51 eV downwards.", "r²SCAN": {"program": "VASP, shifted towards our DFT code", "charge": 3, "energy_eV": -0.24}, "HSE06": {"no_value": "It isn't settled in this method."}, "rev-vdW-DF2": {"program": "VASP, shifted towards our DFT code", "charge": 3, "energy_eV": -0.05}, "agreement": {"on_the_sign": "too near zero to tell", "spread_eV": 0.19, "spread_as_percent_of_the_mean_size": 131}}, "explaining_quantities": {"about": "These are for the first supercell, and the charges that came out stable, except those whose energy is only an estimate. Each functional relaxes from the last one's structure, and stops once it's predicted to gain under 8 meV more (16 in r²SCAN, after its first step), so distances may be a few hundredths of an Å off its own minimum, or still the last one's. One k-point can split bonds that should be equal, by as much as 6% for a soft centre in a narrow gap, and so a splitting of that size doesn't show a real distortion. A guest's move off its site may be false too. Orbitals are Kohn–Sham ones at the supercell's one k-point, which misses the band edges, and count from that functional's own valence-band top with no correction for the cell's charge, so they aren't transition levels. The nearest atoms needn't all be bonded.", "host_band_edges_on_r²SCAN's_structure_with_the_mean_potentials_aligned": {"r²SCAN": {"valence_band_top_eV": 0.0, "conduction_band_bottom_eV": 1.76}, "HSE06": {"valence_band_top_eV": -0.96, "conduction_band_bottom_eV": 2.07}}, "host_static_permittivity_in_r²SCAN_principal_values": [9.4, 9.4, 13.0], "r²SCAN": {"moments_and_shares": "within VASP's atomic spheres", "nearest_atoms_of_the_replaced_atom_Å": {"O": [1.97, 1.99, 1.99, 1.99]}, "by_charge": {"+5": {"is_settled": false, "nearest_atoms_Å": {"O": [1.76, 1.76, 1.77, 1.77]}, "guest_off_its_site_Å": 0.04, "largest_move_of_a_host_atom_Å": 0.34, "the_cell's_moment_μB": 0, "highest_filled_orbital": {"eV": -0.38, "percent_on_the_guest": 0}, "lowest_empty_orbital": {"eV": 0.89, "percent_on_the_guest": 59}}, "+4": {"nearest_atoms_Å": {"O": [1.77, 1.81, 1.82, 1.86, 2.21]}, "guest_off_its_site_Å": 0.08, "largest_move_of_a_host_atom_Å": 0.31, "the_cell's_moment_μB": 1, "moment_on_the_guest_μB": 0.73, "highest_filled_orbital": {"eV": 0.6, "percent_on_the_guest": 58}, "lowest_empty_orbital": {"eV": 1.34, "percent_on_the_guest": 61}}, "+3": {"nearest_atoms_Å": {"O": [1.86, 1.86, 1.86, 1.95, 2.16]}, "guest_off_its_site_Å": 0.12, "largest_move_of_a_host_atom_Å": 0.23, "the_cell's_moment_μB": 2, "moment_on_the_guest_μB": 1.54, "highest_filled_orbital": {"eV": 0.76, "percent_on_the_guest": 60}, "lowest_empty_orbital": {"eV": 2.49, "percent_on_the_guest": 5}}, "+2": {"nearest_atoms_Å": {"O": [1.89, 1.9, 1.94, 2.05, 2.15]}, "guest_off_its_site_Å": 0.17, "largest_move_of_a_host_atom_Å": 0.22, "the_cell's_moment_μB": 1, "moment_on_the_guest_μB": 0.84, "highest_filled_orbital": {"eV": 2.26, "percent_on_the_guest": 74}, "lowest_empty_orbital": {"eV": 2.58, "percent_on_the_guest": 3}}}}, "HSE06": {"moments_and_shares": "Hirshfeld's and Voronoi's, in our DFT code", "nearest_atoms_of_the_replaced_atom_Å": {"O": [1.98, 2.0, 2.0, 2.0]}, "by_charge": {"+5": {"is_settled": false, "nearest_atoms_Å": {"O": [1.73, 1.74, 1.74, 1.75]}, "guest_off_its_site_Å": 0.03, "largest_move_of_a_host_atom_Å": 0.36, "the_cell's_moment_μB": 0, "highest_filled_orbital": {"eV": -0.32, "percent_on_the_guest": 0}, "lowest_empty_orbital": {"eV": 2.44, "percent_on_the_guest": 48}}, "+4": {"is_settled": false, "nearest_atoms_Å": {"O": [1.75, 1.79, 1.8, 1.84]}, "guest_off_its_site_Å": 0.08, "largest_move_of_a_host_atom_Å": 0.34, "the_cell's_moment_μB": 1, "moment_on_the_guest_μB": 0.68, "highest_filled_orbital": {"eV": 0.92, "percent_on_the_guest": 47}, "lowest_empty_orbital": {"eV": 2.93, "percent_on_the_guest": 51}}, "+3": {"is_settled": false, "nearest_atoms_Å": {"O": [1.84, 1.84, 1.84, 1.94, 2.14]}, "guest_off_its_site_Å": 0.14, "largest_move_of_a_host_atom_Å": 0.24, "the_cell's_moment_μB": 2, "moment_on_the_guest_μB": 1.43, "highest_filled_orbital": {"eV": 1.14, "percent_on_the_guest": 49}, "lowest_empty_orbital": {"eV": 3.82, "percent_on_the_guest": 2}}, "+2": {"is_settled": false, "nearest_atoms_Å": {"O": [1.87, 1.89, 1.93, 2.05, 2.13]}, "guest_off_its_site_Å": 0.19, "largest_move_of_a_host_atom_Å": 0.22, "the_cell's_moment_μB": 1, "moment_on_the_guest_μB": 0.76, "highest_filled_orbital": {"eV": 2.61, "percent_on_the_guest": 63}, "lowest_empty_orbital": {"eV": 3.9, "percent_on_the_guest": 2}}}}, "DD-RSH-CAM": {"moments_and_shares": "Hirshfeld's and Voronoi's, in our DFT code", "nearest_atoms_of_the_replaced_atom_Å": {"O": [1.99, 2.0, 2.0, 2.0]}, "by_charge": {"+5": {"is_settled": false, "nearest_atoms_Å": {"O": [1.71, 1.71, 1.72, 1.73]}, "guest_off_its_site_Å": 0.03, "largest_move_of_a_host_atom_Å": 0.37, "the_cell's_moment_μB": 0, "highest_filled_orbital": {"eV": -0.22, "percent_on_the_guest": 0}, "lowest_empty_orbital": {"eV": 3.93, "percent_on_the_guest": 49}}, "+4": {"is_settled": false, "nearest_atoms_Å": {"O": [1.74, 1.78, 1.8, 1.82]}, "guest_off_its_site_Å": 0.07, "largest_move_of_a_host_atom_Å": 0.36, "the_cell's_moment_μB": 1, "moment_on_the_guest_μB": 0.71, "highest_filled_orbital": {"eV": 0.95, "percent_on_the_guest": 46}, "lowest_empty_orbital": {"eV": 4.36, "percent_on_the_guest": 51}}, "+3": {"is_settled": false, "nearest_atoms_Å": {"O": [1.83, 1.83, 1.83, 1.93, 2.14]}, "guest_off_its_site_Å": 0.14, "largest_move_of_a_host_atom_Å": 0.24, "the_cell's_moment_μB": 2, "moment_on_the_guest_μB": 1.48, "highest_filled_orbital": {"eV": 1.19, "percent_on_the_guest": 48}, "lowest_empty_orbital": {"eV": 5.29, "percent_on_the_guest": 2}}, "+2": {"is_settled": false, "nearest_atoms_Å": {"O": [1.86, 1.88, 1.92, 2.06, 2.12]}, "guest_off_its_site_Å": 0.19, "largest_move_of_a_host_atom_Å": 0.22, "the_cell's_moment_μB": 1, "moment_on_the_guest_μB": 0.78, "highest_filled_orbital": {"eV": 2.9, "percent_on_the_guest": 63}, "lowest_empty_orbital": {"eV": 5.37, "percent_on_the_guest": 2}}}}}, "structure": {"host": {"relaxed_in": "r²SCAN", "relaxed_by": "our DFT code", "cell": {"a": 3.311, "c": 25.765}, "sites": [["Zn", "3a", 0, 0, 0], ["In", "3a", 0, 0, 0.2157], ["Ga", "3a", 0, 0, 0.4317], ["O", "3a", 0, 0, 0.0977], ["O", "3a", 0, 0, 0.3553], ["O", "3a", 0, 0, 0.5074], ["O", "3a", 0, 0, 0.9235]], "starting_structure": "a calculated one from the Materials Project"}, "defect_in_r²SCAN": {"supercell_vectors_Å": [[-4.966, -8.601, 0.0], [4.966, -8.601, 0.0], [-1.655, -4.779, 8.588]], "the_16_nearest_atoms_from_the_guest_by_charge_Å": {"+5, not settled": [["O", -0.03, 1.73, 0.32], ["O", -1.52, -0.84, 0.31], ["O", 1.5, -0.87, 0.33], ["O", 0.0, 0.0, -1.77], ["O", -0.01, 0.0, 2.28], ["Ga", -0.03, 1.92, 2.79], ["Ga", -1.68, -0.94, 2.8], ["Zn", 3.43, 0.08, -0.04], ["Zn", 1.64, -3.01, -0.03], ["Ga", 1.65, -0.95, 2.86], ["Zn", 1.79, 2.96, 0.08], ["Zn", -1.67, -3.04, 0.08], ["Zn", -1.84, 2.99, -0.03], ["Zn", -3.51, 0.1, -0.03], ["In", -0.01, 2.0, -3.04], ["In", -1.74, -0.99, -3.04]], "+4": [["O", 1.53, -0.86, 0.22], ["O", -1.6, -0.79, 0.31], ["O", -0.09, 1.79, 0.34], ["O", -0.05, 0.04, -1.85], ["O", 0.0, 0.0, 2.21], ["Ga", -0.04, 1.95, 2.64], ["Ga", -1.71, -0.92, 2.66], ["Ga", 1.64, -0.94, 2.76], ["Zn", 1.62, -2.98, -0.11], ["Zn", -1.7, -2.96, 0.0], ["Zn", 3.4, 0.1, -0.12], ["Zn", 1.72, 2.96, 0.01], ["Zn", -1.82, 2.97, -0.11], ["Zn", -3.49, 0.11, -0.11], ["In", -0.04, 2.0, -3.08], ["In", -1.74, -0.95, -3.09]], "+3": [["O", -0.02, 1.83, 0.31], ["O", -1.6, -0.9, 0.31], ["O", 1.59, -0.92, 0.33], ["O", 0.0, 0.0, -1.95], ["O", 0.0, 0.0, 2.16], ["Ga", -0.01, 1.95, 2.53], ["Ga", -1.7, -0.96, 2.53], ["Ga", 1.68, -0.97, 2.56], ["Zn", 3.39, 0.05, -0.16], ["Zn", 1.66, -2.96, -0.16], ["Zn", 1.75, 2.93, -0.11], ["Zn", -1.66, -2.98, -0.11], ["Zn", -1.77, 2.94, -0.17], ["Zn", -3.44, 0.06, -0.17], ["In", -0.01, 1.95, -3.15], ["In", -1.69, -0.97, -3.15]], "+2": [["O", 1.65, -0.86, 0.29], ["O", -1.69, -0.82, 0.3], ["O", -0.05, 1.9, 0.39], ["O", -0.03, 0.04, -2.05], ["O", -0.01, 0.02, 2.15], ["Ga", 1.67, -0.91, 2.51], ["Ga", -1.71, -0.9, 2.49], ["Ga", -0.03, 2.01, 2.46], ["Zn", 1.65, -2.88, -0.18], ["Zn", -1.69, -2.87, -0.14], ["Zn", 3.38, 0.12, -0.2], ["Zn", 1.67, 2.96, -0.13], ["Zn", -3.43, 0.13, -0.21], ["Zn", -1.75, 2.98, -0.18], ["In", -1.7, -0.9, -3.18], ["In", -0.03, 1.98, -3.15]]}}}, "notes": {"on all the methods": ["Charges from +5 to −1 were calculated, in a supercell of 63 atoms whose images lie 9.9 Å apart. There, at one mean-value k-point, away from Γ, VASP relaxed 55 defect structures with PBEsol, and then, with r²SCAN, the best at each charge that the defect held. A relaxation stops, often at its first step in the second functional, once it is predicted to gain under 4 meV more in the first or 8 meV in the second (16 after its first step), and that gain is counted. One that runs out of steps may have up to 50 meV left. The size correction (after Kumagai and Oba) uses a static permittivity of 9.4 to 13.0 by axis. Of the structures in PBEsol, 24 began from random distortions, at charges of +5, +4, +3 and +2, and three of these came to no usable end. Where PBEsol left other forms near the best there, the lowest few were relaxed in r²SCAN too. That stage found no clearly lower state that is counted.", "Only the nearest neighbours are listed, so longer bonds may be left out.", "Every value leaves out spin–orbit coupling, which in r²SCAN narrows the host's gap by 0.02 eV (1%). It is strong in the 5d shell of Re, so any level or spin that involves that shell is less sure.", "The host was relaxed with its symmetry kept. On a coarser k-mesh that both codes took, VASP's gap with the supercell's PAW files differs from our DFT code's in HSE06 by −0.051 eV (−1.7%), and in DD-RSH-CAM by −0.065 eV (−1.5%). The conduction-band bottom is set by our DFT code's gap, so depths below it from VASP's cells would change by as much against VASP's own.", "DD-RSH-CAM's share of exact exchange comes from the electronic permittivity in r²SCAN, and wasn't made self-consistent. Fitted to the screening in the random-phase approximation on r²SCAN's bands, its inverse range is 1.45 Å⁻¹.", "The search can still miss a lower structure. In 91 settled defects of a random sample, twelve further random starting structures at each charge that they held lowered the least energy at some Fermi level by over 0.1 eV in 11, in r²SCAN's first supercell. The median of those falls was 0.4 eV (17% of the gap), and the largest 1.9 eV. Counting unstable charges too, 27 of 424 states fell by over 0.1 eV. This record's values include no such further random structures.", "To scale any error here, 0.1 eV is 3.3% of this crystal's gap in HSE06. The tests and other runs of ours that the methods' notes cite mostly used earlier builds of the programs."], "on r²SCAN": ["In r²SCAN the two codes differ on the level (+4/+3) by 0.22 eV, or 7% of the gap.", "Aligned by the mean electrostatic potential, HSE06's valence-band top lies 0.96 eV below r²SCAN's, and its conduction-band bottom 0.32 eV above r²SCAN's, whose gap is 1.76 eV with the supercell's settings. Unless it is said below, a deep level stays put while those edges move, so its depth changes by that edge's shift.", "With r²SCAN, VASP also relaxed the states that are stable or nearly so in a larger supercell, of 175 atoms whose images lie 12.8 Å apart, and corrected them likewise. That changed their energies by −0.31 eV at +4, −0.18 eV at +3 and −0.05 eV at +2. One more state was run in that cell, but at a charge of +5, not every run there finished and came to rest, so its energy is less sure. The results include those changes, while the structures and the relaxation that follows a capture are the first cell's. Any other charge takes the change of the nearest one that was repeated. Counting from the valence-band top, the first cell alone gave (+5/+4) at 0.16 eV; (+4/+3) at 0.91 eV; (+3/+2) at 2.45 eV; (+2/+1) not settled; (+1/0) not settled. Not all of that is settled. A still larger cell might move (+4/+3), (+3/+2) and the formation energy by up to as much again, either way.", "The level (+2/+1) isn't given: a further electron may well be held like the one before it, but this method can't show how deeply. It isn't known whether the defect can turn negative.", "At a charge of +3, with two unpaired electrons and 79% of the atoms' spin on one Re, it has 5 O at 1.86 to 2.16 Å, where Zn had 4 O at 1.99 Å. At a charge of +2, with one unpaired electron and 82% of the atoms' spin on one Re, it has 5 O at 1.89 to 2.15 Å, where Zn had 4 O at 1.99 Å. At a charge of +4, with one unpaired electron and 75% of the atoms' spin on one Re, it has 4 O at 1.77 to 1.86 Å, where Zn had 4 O at 1.99 Å. At a charge of +5, it has 4 O at 1.77 Å, where Zn had 4 O at 1.99 Å.", "These energies put the crystal 22 meV per atom above its competing phases of other formulas, which is within the functional's error, so it is taken as level with them, which narrows the chemical potentials' range or fixes them.", "At a charge of +4 the defect can capture an electron from the conduction-band bottom, which frees 1.98 eV. The atoms then move, by 3.0 amu^½ Å in mass-weighted distance, and give 0.91 eV to phonons, so the emission peaks at 1.08 eV. Of that relaxation, 0.21 eV is the correction for the cell's size, mostly for the ions' polarisation beyond it. The motion and its forces are only those within the cell. By the forces that set off that motion, the phonons' mean energy is 82 meV, and so the Huang–Rhys factor is 11. That makes the band 0.64 eV wide at half its height in the cold, and 0.67 eV at 300 K. The two states' parabolas cross 0.32 eV up, which is the classical barrier to capture without light. Any error in HSE06's gap passes into these energies. Stiff modes rule the phonons' mean energy, so the Huang–Rhys factor is a lower bound. This isn't the light of a transition within Re's own d or f shells, which wasn't calculated. In our tests of an earlier version of this method in GaN, emission peaks were 0.15 to 0.9 eV too low, or 4 to 26% of its gap.", "Where Re has a partly filled d or f shell, its levels are less sure, since r²SCAN misplaces such a shell. At a charge of +1 a state with two unpaired electrons lay lowest in PBEsol, but had some of its charge in a band. So the one that was kept, with no unpaired electrons, may be an excited state, and that charge more stable than it seems. At a charge of +5 the correction for the cell's size is 5.3 eV. It takes the charge as a point, and hasn't been tested here at so high a charge, so what rests on that state is less sure than usual.", "These further numbers aren't settled. By r²SCAN's own states, at +5, +4, +3, +2 and +1, (+2/+1) lies 0.95 eV inside the conduction band. A carrier in a wide orbital is counted from its band edge there, and moves with it from r²SCAN to HSE06. The energy of so spread an electron depends on the cell. At its one k-point, the perfect crystal's lowest empty level lies 0.97 eV above the conduction-band bottom.", "At a charge of +5 the larger supercell gave no usable energy for its lowest state, so that charge's energy and levels aren't settled. Whether a charge more positive than +4 is stable isn't known, since that turns on an energy that this method can't give. Whether a charge more negative than +1 is stable isn't known, since that turns on an energy that this method can't give.", "These numbers aren't settled, and are only for information. With the Fermi level at the valence-band top, the formation energy came out at −6.80 eV at a charge of +5, −0.10 eV or less at +1 and 2.89 eV or less at 0. A bound isn't a run's energy, but that of the next charge with a weakly bound carrier added. Counted from the valence-band top, the runs put the level (+5/+4) at 0.16 eV.", "O₂ is taken as no richer than at 1000 K and 1 bar, and all else is at 0 K. With the Fermi level less than 1.87 eV above the valence-band top its energy is below zero, so it would form until it had pushed the Fermi level back.", "The size correction reaches 3.5 eV in the first supercell, so the energy at a charge of +4 and +3 is less sure. HSE06 often makes so wide a gap too narrow, by a few tenths of an eV or, in the widest, by over 2 eV, so levels may lie further from one edge or both than is given, and one just inside the true gap may be missed. The edges' error also passes into the formation energies of charged states, and of those with a shallow or localised carrier.", "The chemical potentials rest on energies at 0 K in r²SCAN, by our DFT code, of the elements, the host and any competing phases, each relaxed within its symmetry and searched for lower magnetic states in small cells. Those phases were picked from lists of known and predicted crystals by earlier calculations and learned potentials' estimates, so one may have been missed. Unmeasured cells that seem to be only the host with a little of the guest weren't counted."], "on HSE06": ["Our DFT code then relaxed the perfect cell and six of the defect's structures in HSE06, on the same lattice. The perfect cell's atoms moved by up to 0.01 Å, which gained 0.02 eV, and the defect's structures were given the same moves beforehand. The valence-band top and the gap of 3.06 eV are HSE06's by our DFT code for the crystal's own cell, whose atoms were relaxed likewise, but on a k-mesh and with its symmetry kept. That widened the gap by 0.03 eV.", "The study in r²SCAN has these doubts. At a charge of +5 the larger supercell gave no usable energy for its lowest state, so that charge's energy and levels aren't settled. Whether a charge more positive than +4 is stable isn't known, since that turns on an energy that this method can't give. Whether a charge more negative than +1 is stable isn't known, since that turns on an energy that this method can't give. The hybrid started only from its structures, so a level beside a charge of +5 isn't settled here either.", "At each structure's end our DFT code searched for a lower electronic state, with the net spin free. The atoms were held in that search, so it can miss a state that is lower only once they have moved. For the states that count it found none more than 0.03 eV lower.", "With r²SCAN, VASP also relaxed the states that are stable or nearly so in a larger supercell, of 175 atoms whose images lie 12.8 Å apart, and corrected them likewise. That changed their energies by −0.31 eV at +4, −0.18 eV at +3 and −0.05 eV at +2. One more state was run in that cell, but at a charge of +5, not every run there finished and came to rest, so its energy is less sure. HSE06 wasn't run in that cell, and its energies at those charges are given the same changes. A still larger cell might move a level by up to as much again, either way. Any other charge takes the change of the nearest one that was repeated.", "As the Fermi level rises through the gap, the defect's charge seems to go from +5 to +4, then +3, then +2, then +1, then 0. (+5/+4) isn't settled, and came out 0.14 eV above the valence-band top and 2.91 eV below the conduction-band bottom. (+4/+3) lies 1.11 eV above the valence-band top and 1.95 eV below the conduction-band bottom. (+3/+2) lies 2.65 eV above the valence-band top and 0.41 eV below the conduction-band bottom. (+2/+1) isn't settled: at a charge of +1, a further electron may well be held like the one before it, but this method can't show by how much. (+1/0) isn't settled: at a charge of +1, a further electron may well be held like the one before it, but this method can't show by how much. It isn't known whether the defect can turn negative.", "Counting from the valence-band top, the study from r²SCAN's energies, in HSE06's gap of 3.03 eV on r²SCAN's structure, has (+5/+4) at 0.16 eV; (+4/+3) at 1.04 eV; (+3/+2) at 2.58 eV; (+2/+1) not settled; (+1/0) not settled. Not all of that study's levels are settled.", "At a charge of +3, with two unpaired electrons and 72% of the atoms' spin on one Re, it has 5 O at 1.84 to 2.14 Å, where Zn had 4 O at 1.99 Å. At a charge of +4, with one unpaired electron and 68% of the atoms' spin on one Re, it has 4 O at 1.75 to 1.84 Å, where Zn had 4 O at 1.99 Å. At a charge of +2, with one unpaired electron and 76% of the atoms' spin on one Re, it has 5 O at 1.87 to 2.13 Å, where Zn had 4 O at 1.99 Å. At a charge of +5, it has 4 O at 1.74 Å, where Zn had 4 O at 1.99 Å.", "The defect's own relaxation in HSE06 gained 0.14 eV at +5, 0.09 eV at +4, 0.08 eV at +3, 0.04 eV at +2 and 0.21 eV at +1.", "At a charge of +4 the defect can capture an electron from the conduction-band bottom, which frees 1.95 eV. The atoms then move, by 3.1 amu^½ Å in mass-weighted distance, and give 0.94 eV to phonons, so the emission peaks at 1.01 eV. Of that relaxation, 0.19 eV is the correction for the cell's size, mostly for the ions' polarisation beyond it. The motion and its forces are only those within the cell. By the forces that set off that motion, the phonons' mean energy is 84 meV, and so the Huang–Rhys factor is 11. That makes the band 0.66 eV wide at half its height in the cold, and 0.69 eV at 300 K. The two states' parabolas cross 0.27 eV up, which is the classical barrier to capture without light. Any error in HSE06's gap passes into these energies. Stiff modes rule the phonons' mean energy, so the Huang–Rhys factor is a lower bound. This isn't the light of a transition within Re's own d or f shells, which wasn't calculated. This hybrid's light, as it's calculated here, wasn't checked against measurement.", "Where Re has a partly filled d or f shell, its levels are less sure, since its starting structures and spins come from semilocal functionals, and a hybrid too can misplace such a shell. That near the valence-band top, and at so high a charge, (+5/+4) may not lie in the gap at all, given the error of the correction for the cell's size. At a charge of +5 the correction for the cell's size is 4.9 eV. It takes the charge as a point, and hasn't been tested here at so high a charge, so what rests on that state is less sure than usual.", "These further numbers aren't settled. Another state at a charge of +1 isn't counted, since some of the charge is in a band. If it is counted, then by HSE06's own states, at +5, +4, +3, +2 and +1, (+2/+1) lies 0.26 eV inside the conduction band. The energy of so spread an electron depends on the cell. At its one k-point, the perfect crystal's lowest empty level lies 0.99 eV above the conduction-band bottom, and the electron gains up to 0.18 eV by exchange with itself.", "HSE06 often makes so wide a gap too narrow, by a few tenths of an eV or, in the widest, by over 2 eV, so levels may lie further from one edge or both than is given, and one just inside the true gap may be missed."], "on DD-RSH-CAM": ["Our DFT code then relaxed the perfect cell and six of the defect's structures in DD-RSH-CAM, on the same lattice. The perfect cell's atoms moved by up to 0.02 Å, which gained 0.06 eV, and the defect's structures were given the same moves beforehand. The valence-band top and the gap of 4.49 eV are DD-RSH-CAM's by our DFT code for the crystal's own cell, whose atoms were relaxed likewise, but on a k-mesh and with its symmetry kept. That widened the gap by 0.06 eV. DD-RSH-CAM's share of exact exchange falls from 100% at short range to 24% at long range, which is the inverse of the crystal's electronic permittivity, and is half way between at 0.3 Å.", "The study in r²SCAN has these doubts. At a charge of +5 the larger supercell gave no usable energy for its lowest state, so that charge's energy and levels aren't settled. Whether a charge more positive than +4 is stable isn't known, since that turns on an energy that this method can't give. Whether a charge more negative than +1 is stable isn't known, since that turns on an energy that this method can't give. The hybrid started only from its structures, so a level beside a charge of +5 isn't settled here either.", "At each structure's end our DFT code searched for a lower electronic state, with the net spin free. The atoms were held in that search, so it can miss a state that is lower only once they have moved. For the states that count it found none more than 0.03 eV lower.", "With r²SCAN, VASP also relaxed the states that are stable or nearly so in a larger supercell, of 175 atoms whose images lie 12.8 Å apart, and corrected them likewise. That changed their energies by −0.31 eV at +4, −0.18 eV at +3 and −0.05 eV at +2. One more state was run in that cell, but at a charge of +5, not every run there finished and came to rest, so its energy is less sure. DD-RSH-CAM wasn't run in that cell, and its energies at those charges are given the same changes. A still larger cell might move a level by up to as much again, either way. Any other charge takes the change of the nearest one that was repeated.", "As the Fermi level rises through the gap, the defect's charge seems to go from +5 to +4, then +3, then +2, then +1, then 0. (+5/+4) isn't settled, and came out 0.88 eV above the valence-band top and 3.61 eV below the conduction-band bottom. (+4/+3) lies 1.84 eV above the valence-band top and 2.65 eV below the conduction-band bottom. (+3/+2) lies 3.67 eV above the valence-band top and 0.81 eV below the conduction-band bottom. (+2/+1) isn't settled: at a charge of +1, a further electron may well be held like the one before it, but this method can't show by how much. (+1/0) isn't settled: at a charge of +1, a further electron may well be held like the one before it, but this method can't show by how much. It isn't known whether the defect can turn negative.", "Counting from the valence-band top, the study from r²SCAN's energies, in HSE06's gap of 3.0 eV, has (+5/+4) at 0.16 eV; (+4/+3) at 1.04 eV; (+3/+2) at 2.58 eV; (+2/+1) not settled; (+1/0) not settled. That puts (+5/+4) 2.87 eV, (+4/+3) 1.98 eV and (+3/+2) 0.45 eV below HSE06's conduction-band bottom. Not all of that study's levels are settled.", "At a charge of +3, with two unpaired electrons and 74% of the atoms' spin on one Re, it has 5 O at 1.83 to 2.14 Å, where Zn had 4 O at 2.00 Å. At a charge of +4, with one unpaired electron and 70% of the atoms' spin on one Re, it has 4 O at 1.74 to 1.82 Å, where Zn had 4 O at 2.00 Å. At a charge of +2, with one unpaired electron and 78% of the atoms' spin on one Re, it has 5 O at 1.86 to 2.12 Å, where Zn had 4 O at 2.00 Å. At a charge of +5, it has 4 O at 1.72 Å, where Zn had 4 O at 2.00 Å.", "The defect's own relaxation in DD-RSH-CAM gained 0.37 eV at +5, 0.22 eV at +4, 0.14 eV at +3, 0.06 eV at +2 and 0.44 eV at +1.", "At a charge of +4 the defect can capture an electron from the conduction-band bottom, which frees 2.65 eV. The atoms then move, by 3.1 amu^½ Å in mass-weighted distance, and give 1.01 eV to phonons, so the emission peaks at 1.64 eV. Of that relaxation, 0.22 eV is the correction for the cell's size, mostly for the ions' polarisation beyond it. The motion and its forces are only those within the cell. By the forces that set off that motion, the phonons' mean energy is 90 meV. That makes the band 0.71 eV wide at half its height in the cold, and 0.73 eV at 300 K. The two states' parabolas cross 0.66 eV up, which is the classical barrier to capture without light. Any error in DD-RSH-CAM's gap passes into these energies. Stiff modes rule the phonons' mean energy, and far softer ones the atoms' motion, so that Huang–Rhys factor can't be trusted. This isn't the light of a transition within Re's own d or f shells, which wasn't calculated. This hybrid's light, as it's calculated here, wasn't checked against measurement.", "Where Re has a partly filled d or f shell, its levels are less sure, since its starting structures and spins come from semilocal functionals, and a hybrid too can misplace such a shell. At a charge of +5 the correction for the cell's size is 5.1 eV. It takes the charge as a point, and hasn't been tested here at so high a charge, so what rests on that state is less sure than usual.", "These further numbers aren't settled. Another state at a charge of +1 isn't counted, since some of the charge is in a band. If it is counted, then by DD-RSH-CAM's own states, at +5, +4, +3, +2 and +1, (+2/+1) lies 0.03 eV below the conduction-band bottom. The energy of so spread an electron depends on the cell. At its one k-point, the perfect crystal's lowest empty level lies 1.03 eV above the conduction-band bottom, and the electron gains up to 0.48 eV by exchange with itself.", "In our tests on oxides of Zn, Cd or main-group metals, DD-RSH-CAM's gap was usually wider than the measured one, in nine of them by 0.7 eV on average. So this gap may be too wide, and levels may lie nearer one edge or both than is given."]}, "run_times": ["HSE06 single point, with a search for lower states, in our DFT code (63 atoms): 171 s on 8 vCPUs (AMD EPYC).", "HSE06 relaxation, with a search for lower states, in our DFT code (63 atoms): 124 s on 8 vCPUs (AMD EPYC).", "HSE06 band edges of the host in our DFT code (7 atoms): 11 s on 16 vCPUs (AMD EPYC).", "HSE06 relaxation of the host's own cell in our DFT code (7 atoms): 36 s on 8 vCPUs (AMD EPYC).", "HSE06 band edges of the host in our DFT code (7 atoms): 19 s on 8 vCPUs (AMD EPYC).", "HSE06 relaxation, with a search for lower states, in our DFT code, 2 runs (63 atoms): 20 to 35 s each on one H100.", "HSE06 relaxation, with a search for lower states, in our DFT code, 4 runs (63 atoms): 27 to 45 s each on one H200.", "DD-RSH-CAM single point, with a search for lower states, in our DFT code (63 atoms): 296 s on 8 vCPUs (AMD EPYC).", "DD-RSH-CAM relaxation, with a search for lower states, in our DFT code (63 atoms): 214 s on 8 vCPUs (AMD EPYC).", "DD-RSH-CAM band edges of the host in our DFT code (7 atoms): 19 s on 16 vCPUs (AMD EPYC).", "DD-RSH-CAM relaxation of the host's own cell in our DFT code (7 atoms): 60 s on 8 vCPUs (AMD EPYC).", "DD-RSH-CAM band edges of the host in our DFT code (7 atoms): 63 s on 8 vCPUs (Intel Xeon).", "DD-RSH-CAM relaxation, with a search for lower states, in our DFT code, 7 runs (63 atoms): 17 to 63 s each on one H100.", "HSE06 single point, with a search for lower states, in our DFT code (63 atoms): 17 s on one H100.", "DD-RSH-CAM single point, with a search for lower states, in our DFT code (63 atoms): 42 s on one H100.", "HSE06 single point of a reference in our DFT code, 2 runs (2 atoms): 28 to 48 s each on 8 vCPUs (AMD EPYC).", "r²SCAN single point, with a search for lower states, in our DFT code, 5 runs (63 atoms): 30 to 126 s each on 8 vCPUs (AMD EPYC).", "r²SCAN single point of a reference in our DFT code, 2 runs (2 atoms): 6 s each on 8 vCPUs (AMD EPYC).", "G₀W₀ of the host in our DFT code (7 atoms): 39 s on 16 vCPUs (AMD EPYC).", "G₀W₀ of a doped supercell in our DFT code (63 atoms): 50 s on 16 vCPUs (AMD EPYC)."]}